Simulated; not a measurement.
{"property": "the formation energy and dipole of a step, from a vicinal face", "crystal": "fcc Ni", "terrace": "(100)", "step": "the step along [010]", "vicinal_face": "(501)", "PBEsol_sizes_ang": {"terraces' width": 8.66, "step's period": 3.46, "step's height": 1.73}, "series": ["The step along [010] on Ni(100), by the terraces' width", "The step along [010] between (100) terraces, on the (501) faces of fcc crystals, by the crystal"], "method": "Plane-wave PAW DFT in VASP 6.6.1, in r²SCAN+rVV10, PBEsol, RPBE and LDA, with the dataset Ni (made for PBE), a cutoff of 400 eV and 0.3 eV of first-order Methfessel–Paxton smearing, from which the energies are extrapolated to none. In rVV10, b is 11.95. PBEsol relaxed the atoms, keeping their symmetry, until no force passed 0.009 eV/Å, with rough real-space projectors and 30 k-points in the whole zone. Each method's energy is a single point on that structure, stretched to the method's own bulk lattice, on 128 k-points in PBEsol and as dense a mesh in the others. Each slab's energy includes a small correction for the truncation of its Ewald sum. The runs began ferromagnetic, with collinear spins. There is no spin–orbit, zero-point or thermal term. No reconstruction was tried, though some real faces and edges have one.", "definitions": "A vicinal face is a regular staircase of terraces and steps, each one layer high. The step's energy is the face's energy less that of its terraces, for each period or length of step, so it includes the steps' interaction at this spacing. The terraces' part is read from a straight line through the energies of relaxed flat slabs of 5 to 15 layers, whose single points have 2048 k-points, at as many Ni atoms for the area projected on the terrace. That fit, and the mean that gives the terrace's work function, weight the thicker slabs more. The dipole is the fall in the work function from the flat terrace's, times the face's area for each period of step and the vacuum's permittivity, and is positive with its positive end outward. Each slab was cut from the bulk crystal with a centre of inversion, so that its two faces are alike, and no atom is held. Lengths are in Å, and atoms are listed from the outermost in. Neighbours are those within 2.94 Å as cut. An atom's move and the mean change in its distances to them are from the slab as cut. Its d centre is the mean energy of its filled d states, relative to the Fermi level. Its moment is that within its PAW sphere.", "known_errors": "This method missed our check against 13 measured step energies, some of which are free energies at high temperature. r²SCAN+rVV10's median error was 17% (PBEsol 11%, LDA 14%, RPBE 41%), within our mark of 20%, but only 61% of clearly different pairs came in the right order, where we asked for 80%. Its eight values on Cu, Ag, Pt and Pb were all within 20%, and two on TiN(100) within 31%. On Nb(110) it was five times the measured value, whose surface probably held oxygen. Its dipoles were 28% under the measured one on Cu(111), and 76% under on Pt(111). In PBEsol tests, steps' energies on Cu(111), Cu(100), Ru(0001), Mo(110) and Ir(111) stayed within ±1.5% in slabs 16 to 24 Å thick. Al's were up to 17% higher at 18 Å than at 24 Å with a denser k-mesh and wider smearing, and their dipoles were up to 3.5 times as large, or of the other sign. From 24 to 36 Å, four of Al's then stayed within ±3%, though their dipoles still moved by 10 to 28%. One on Ir(110) varied by ±9% from 18 to 30 Å, one on Pb(100) by ±10% from 18 to 24 Å, and one on Pb(111) by ±13% from 18 to 36 Å. On wide terraces of Cu and Ag, a k-mesh 1.7 times as dense each way moved them by 1 to 3%. Relaxing in each method moved those on Cu, Ru, Mo and TiN(100) by at most 0.5%. None of 13 steps found a lower structure when shaken in a cell twice as long.", "step_energy_meV_per_period": {"r²SCAN+rVV10": 376, "PBEsol": 402, "RPBE": 315, "LDA": 426}, "step_energy_meV_per_ang": {"r²SCAN+rVV10": 108.3, "PBEsol": 116.2, "RPBE": 88.5, "LDA": 124.4}, "agreement": "The methods agree on its sign, and their range is 29% of their mean.", "changes_in_PBEsol's_energy_per_period_in_numerical_checks": {"a slab about 13 Å thick in place of 18": "-2 meV (1%)", "a k-mesh about 1.25 times as coarse each way": "+1 meV (0%)", "the two flat slabs of the nearest thicknesses in place of the line through all": "+1 meV (0%)"}, "vicinal_face's_surface_energy_J_per_m2": {"r²SCAN+rVV10": 2.987, "PBEsol": 2.788, "RPBE": 2.078, "LDA": 3.029}, "vicinal_face's_work_function_eV": {"r²SCAN+rVV10": 4.78, "PBEsol": 4.83, "RPBE": 4.5}, "step_dipole_debye_per_period": {"r²SCAN+rVV10": 0.244, "PBEsol": 0.181, "RPBE": 0.174}, "left_out": "That work function and the dipole aren't given in LDA, where the runs met their tolerance on the energy before the densities had settled enough for those.", "change_in_PBEsol's_dipole_on_the_thinner_slab": "+0.001 debye (0%)", "in_PBEsol": {"missing_neighbours_per_period_beyond_the_terraces'": 2.0, "estimate_from_the_terrace's_energy_and_square_roots_of_neighbour_counts_meV_per_period": 549, "fall_in_the_step's_energy_by_relaxation_meV_per_period": 58, "slab": {"face": "(501)", "atoms": {"Ni": 52}, "thickness_in_the_terrace's_layers": 10.4, "cell_ang": [[3.462, 0.0, 0.0], [0.0, 8.827, 0.0], [0.0, 0.0, 29.3]], "upper_face's_atoms_that_lack_neighbours": ["Ni at 0.87 7.93 23.19; 6 neighbours; moved by +0.00 -0.04 -0.11; bonds -2.6%; d centre -1.60 eV; 0.78 μB", "Ni at 2.60 6.28 22.88; 8 neighbours; moved by +0.00 +0.00 -0.08; bonds -1.5%; d centre -1.75 eV; 0.72 μB", "Ni at 0.87 4.60 22.57; 8 neighbours; moved by +0.00 +0.02 -0.06; bonds -1.1%; d centre -1.72 eV; 0.73 μB", "Ni at 2.60 2.90 22.26; 8 neighbours; moved by +0.00 +0.02 -0.03; bonds -0.9%; d centre -1.70 eV; 0.73 μB", "Ni at 0.87 1.20 21.97; 9 neighbours; moved by +0.00 +0.01 +0.02; bonds -0.5%; d centre -1.81 eV; 0.71 μB", "Ni at 2.60 8.36 21.65; 11 neighbours; moved by +0.00 +0.04 +0.04; bonds -0.5%; d centre -2.05 eV; 0.65 μB"]}}, "terrace's_surface_energy_J_per_m2": {"r²SCAN+rVV10": 2.846, "PBEsol": 2.628, "RPBE": 1.96, "LDA": 2.857}, "terrace's_work_function_eV": {"r²SCAN+rVV10": 5.08, "PBEsol": 5.05, "RPBE": 4.71, "LDA": 5.33}, "bulk_lattices_ang": {"r²SCAN+rVV10": {"a": 3.47}, "PBEsol": {"a": 3.462}, "RPBE": {"a": 3.554}, "LDA": {"a": 3.426}}, "bulk_moments_muB": {"r²SCAN+rVV10": 0.73, "PBEsol": 0.63, "RPBE": 0.66, "LDA": 0.6}, "run_times": ["r²SCAN+rVV10 fit of a bulk lattice, in VASP (1 atoms): 470 s on 16 vCPUs (AMD EPYC).", "PBEsol fit of a bulk lattice, in VASP (1 atoms): 123 s on 16 vCPUs (AMD EPYC).", "RPBE fit of a bulk lattice, in VASP (1 atoms): 62 s on 16 vCPUs (Intel Xeon).", "LDA fit of a bulk lattice, in VASP (1 atoms): 122 s on 16 vCPUs (AMD EPYC).", "PBEsol relaxation of a slab, in VASP, 2 runs (38 to 52 atoms): 1,706 to 2,669 s each on 32 vCPUs (AMD EPYC, Intel Xeon).", "r²SCAN+rVV10 single point of a slab, in VASP (52 atoms): 15,017 s on 32 vCPUs (AMD EPYC).", "PBEsol relaxation of a slab, in VASP, 11 runs (5 to 15 atoms): 201 to 2,335 s each on 16 vCPUs (AMD EPYC, Intel Xeon).", "r²SCAN+rVV10 single point of a slab, in VASP, 12 runs (5 to 15 atoms): 749 to 16,497 s each on 16 vCPUs (AMD EPYC, Intel Xeon).", "PBEsol single point of a slab, in VASP, 3 runs (38 to 52 atoms): 2,562 to 9,218 s each on 32 vCPUs (AMD EPYC).", "PBEsol single point of a slab, in VASP, 15 runs (5 to 15 atoms): 208 to 4,193 s each on 16 vCPUs (AMD EPYC, Intel Xeon).", "RPBE single point of a slab, in VASP (52 atoms): 6,978 s on 32 vCPUs (AMD EPYC).", "RPBE single point of a slab, in VASP, 16 runs (5 to 15 atoms): 253 to 4,402 s each on 16 vCPUs (AMD EPYC, Intel Xeon).", "LDA single point of a slab, in VASP (52 atoms): 6,083 s on 32 vCPUs (AMD EPYC).", "LDA single point of a slab, in VASP, 16 runs (5 to 15 atoms): 272 to 4,782 s each on 16 vCPUs (AMD EPYC, Intel Xeon)."]}